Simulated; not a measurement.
{"formula": "Mg3FeAl12Si4O24(BO3)4", "space_group": "Pm", "property": "surface energy and band edges", "of": {"face": "(1 0 0)", "terminations": ["2 O, with Al (out of AlO) at 0.47 Å, half a plane of B at 0.71 Å, O (out of AlO) at 1.01 Å, 2 O at 2.07 Å, Mg at 2.35 Å, Si at 2.64 Å, O at 2.81 Å, O at 3.03 Å, Al4O4 at 3.31 Å, O at 3.56 Å, O at 3.77 Å, Si at 3.98 Å, Mg at 4.26 Å, 2 O at 4.54 Å, 2 O at 5.16 Å, AlO at 5.63 Å, 2 B at 5.88 Å, AlO at 6.13 Å, 2 O at 6.61 Å, 2 O at 7.22 Å and Mg at 7.51 Å beneath it as cut", "2 O, with Al (out of AlO) at 0.47 Å, half a plane of B at 0.71 Å, O (out of AlO) at 0.97 Å, 2 O at 2.07 Å and Fe at 2.26 Å beneath it as cut"]}, "method": {"name": "r²SCAN+U (U = 2.5 eV on Fe) on a slab", "program": "dft"}, "notes": ["The cut isn't flat, but goes round some atoms.", "The cut breaks 9.5 Al–O (1.89 to 1.93 Å), 1.6 Fe–O (2.02 Å) and 1.6 Mg–O (2.03 Å) bonds per nm², for the two new faces together.", "The slab's two sides differ, so its energy and stress are their means, and any pair of numbers is in the order of the terminations.", "With a U, the d or f electrons at a face may have several states, and no other was sought.", "The slab is bare and stoichiometric. A learned potential (PET-OMat) chose its cut.", "The remaining notes are on the crystal's structure and ground state.", "In our tests on oxides, the gap in r²SCAN with a U missed measured ones by 0.5 eV on average, and was about as often too wide as too narrow.", "r²SCAN+U can choose the wrong magnetic order, or give one to a crystal that really has none."], "caution": "Some of these results are doubtful; see the notes after them.", "structure": {"cell": {"a": 10.348, "b": 5.759, "c": 11.003, "beta": 90.19}, "sites": [["Mg", "1a", 0.0004, 0, -0.0007], ["Mg", "1a", 0.3147, 0, 0.5004], ["Mg", "1b", 0.4995, 0.5, 0.9381], ["Fe", "1b", 0.8077, 0.5, 0.4364], ["Al", "1a", 0.1339, 0, 0.7716], ["Al", "1a", 0.1821, 0, 0.2712], ["Al", "1b", 0.6344, 0.5, 0.1651], ["Al", "1b", 0.6811, 0.5, 0.6694], ["Al", "2c", 0.4085, 0.2498, 0.2195], ["Al", "2c", 0.4069, 0.2499, 0.7199], ["Al", "2c", 0.909, 0.2499, 0.2171], ["Al", "2c", 0.9075, 0.2497, 0.7191], ["Si", "1a", 0.3415, 0, 0.9564], ["Si", "1a", 0.975, 0, 0.4552], ["Si", "1b", 0.4709, 0.5, 0.4833], ["Si", "1b", 0.8414, 0.5, 0.9817], ["B", "1a", 0.6576, 0, 0.2197], ["B", "1a", 0.6582, 0, 0.7205], ["B", "1b", 0.1562, 0.5, 0.7187], ["B", "1b", 0.1598, 0.5, 0.2177], ["O", "1a", 0.0276, 0, 0.195], ["O", "1a", 0.1335, 0, 0.4308], ["O", "1a", 0.183, 0, 0.9312], ["O", "1a", 0.2887, 0, 0.6975], ["O", "1a", 0.3618, 0, 0.3197], ["O", "1a", 0.3826, 0, 0.0995], ["O", "1a", 0.5282, 0, 0.7164], ["O", "1a", 0.7874, 0, 0.215], ["O", "1a", 0.9327, 0, 0.5979], ["O", "1a", 0.9548, 0, 0.8186], ["O", "1b", 0.03, 0.5, 0.2198], ["O", "1b", 0.2861, 0.5, 0.723], ["O", "1b", 0.4334, 0.5, 0.3396], ["O", "1b", 0.4551, 0.5, 0.1192], ["O", "1b", 0.5256, 0.5, 0.7425], ["O", "1b", 0.629, 0.5, 0.5105], ["O", "1b", 0.6827, 0.5, 0.0057], ["O", "1b", 0.7908, 0.5, 0.2361], ["O", "1b", 0.8602, 0.5, 0.6215], ["O", "1b", 0.8821, 0.5, 0.839], ["O", "2c", 0.0882, 0.295, 0.7177], ["O", "2c", 0.228, 0.2951, 0.2177], ["O", "2c", 0.4, 0.2276, 0.8905], ["O", "2c", 0.413, 0.2724, 0.5491], ["O", "2c", 0.5893, 0.2051, 0.2207], ["O", "2c", 0.7265, 0.2045, 0.7214], ["O", "2c", 0.9004, 0.2715, 0.0467], ["O", "2c", 0.9184, 0.228, 0.3873]], "relaxed_in": "r²SCAN+U (U = 2.5 eV on Fe)", "starting_structure": "a calculated one from the Materials Project", "slab": {"atoms": 240, "thickness_A": 20.7, "surface_cell": {"a": 11.0, "b": 11.52, "gamma": 90.0}}}, "values": {"mean_surface_energy_J_per_m2": null, "ionisation_energy_eV": null, "electron_affinity_eV": null}, "ground_state": {"method": "r²SCAN+U", "program": "dft", "energy_above_hull_meV_per_atom": 0, "magnetic_order": "antiferromagnetic"}, "notes_on_the_results": {"notes": ["Those differ slightly, which adds to the error of any difference between the runs, and can by itself fail a check.", "As cut, the slab has an electric field inside, from a polar cut or from charge that passes between its sides, and it wasn't relaxed. Another termination of this face needn't have one. Such a field tilts a slab's levels, and makes its energy depend on its thickness. So its figures are unreliable, and none is given as a value."], "on_the_method": {"known_error": "None applies, since it gives no value."}}, "run_times": {"this_property": ["The learned potential PET-OMat, first guess at the structure, which DFT may not use (120 atoms): 59 s on 4 vCPUs (AMD EPYC).", "The learned potential PET-OMat, screening and relaxations of candidate slabs, 4 runs: from 8 s (at most 96 atoms) to 10 min (at most 200 atoms, 1 face) on 16 vCPUs (AMD EPYC), summing to 18 min.", "r²SCAN+U single point, 2 runs (240 atoms, 4 k-points, spin-polarised, cell with vacuum): 16 to 42 min each on 32 vCPUs (Intel Xeon).", "r²SCAN+U single point, 4 runs (spin-polarised): from 50 s (120 atoms, 12 k-points) to 8.6 min (120 atoms, 180 k-points) on 16 vCPUs (AMD EPYC), summing to 16 min.", "r²SCAN+U single point, 2 runs (240 atoms, 30 k-points, spin-polarised, cell with vacuum): 51 to 69 min each on 32 vCPUs (Intel Xeon).", "r²SCAN+U single point with band energies, 2 runs (120 atoms, bands at 1 k-point, spin-polarised): 51 s (4 k-points) and 61 s (8 k-points) on 16 vCPUs (Intel Xeon).", "HSE06 single point with band energies (120 atoms, 4 k-points, bands at 1 k-point, spin-polarised): 97 s on 32 vCPUs (AMD EPYC).", "Together these used 105 vCPU-hours.", "These runs were for 3 cuts of its faces together."]}}